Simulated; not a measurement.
{"formula": "CdZn3Se4", "space_group": "Amm2", "property": "second-order optical susceptibility", "method": {"name": "r²SCAN perturbation theory to third order, for the electrons at low frequency with the ions held, on the structure from r²SCAN+rVV10", "program": "The DFT code, with our own scripts for the figures over directions", "known_error": "In our tests on CdTe, ZnGeP₂, GaAs and ZnO, whose gaps in r²SCAN are under 1.5 eV, the largest entries were 1.2, 1.2, 1.35 and 3.2 times those measured with infrared light (ZnO's by Zu et al., arXiv:2304.14532), and a smaller entry was far rougher."}, "notes": ["The response has local fields but no excitons, and keeps r²SCAN's own gap, which is about 1.5 eV on its k-mesh, though a mesh can miss the band edges.", "d is half of χ⁽²⁾, in Voigt's notation with x, y and z along a, b and c. Symmetry, and Kleinman's at low frequency, gives the entries that aren't listed, and all change sign in the inverted crystal.", "A powder's d is Kurtz and Perry's root mean square over orientations, which ignores phase matching. The largest d is a size, without its sign.", "A direction in square brackets is a lattice vector's.", "The remaining notes are on the crystal's structure and ground state.", "The gap in r²SCAN+rVV10 is typically 20 to 30% too narrow, by our tests."], "caution": "The crystal's structure or ground state is in some doubt; see the notes after the results.", "structure": {"cell": {"a": 4.057, "b": 8.147, "c": 11.548}, "sites": [["Cd", "2a", 0, 0, 0], ["Zn", "2a", 0, 0, 0.4969], ["Zn", "4e", 0.5, 0.2486, 0.2477], ["Se", "2b", 0.5, 0, 0.3722], ["Se", "2b", 0.5, 0, 0.8606], ["Se", "4d", 0, 0.2381, 0.6284]], "relaxed_in": "r²SCAN+rVV10", "starting_structure": "a calculated one from the Materials Project"}, "values": {"powder_d_pm_per_V": 20.1, "largest_d_with_pump_and_harmonic_polarised_alike_pm_per_V": 29.1, "light_polarised_for_that_d": "along [021]", "d_pm_per_V": {"d32": 24.9, "d31": -22.4, "d33": 2.09}, "refractive_indices_for_light_polarised": {"along a": 2.539, "along b": 2.546, "along c": 2.543}, "miller_ratio_pm_per_V": 0.123}, "ground_state": {"method": "r²SCAN+rVV10", "program": "dft", "energy_above_hull_meV_per_atom": 19, "magnetic_order": "none"}, "notes_on_the_results": {"notes": ["Miller's ratio is the powder's d over the cube of the mean linear susceptibility. The run bounds its own numerical error at 0.01 pm/V in an entry of d.", "The remaining notes are on the crystal's structure and ground state.", "Another structure of this formula, one from the Materials Project in space group P-43m, lies 6 meV per atom below the crystal."]}, "run_times": {"this_property": ["r²SCAN DFPT Raman tensors and χ⁽²⁾ with their ground state (8 atoms, 96 k-points, 832-point k-mesh for the density and further k-points of its own for the field's response): 10 min on 16 vCPUs (AMD EPYC)."]}}